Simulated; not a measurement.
{"formula": "Ca2GeN", "space_group": "Cmcm", "property": "relaxed structure and formation energy", "method": {"name": "r²SCAN", "program": "dft", "known_error": "On compounds other than oxides and halides in our tests, it missed measured formation enthalpies by 0.06 eV per atom and volumes by 1.6% on average. Its competing phases and elements may have used any of our builds. Put on one zero, their energies agreed within 0.13 meV per atom in nine of ten, but about one magnetic run in fifty ended in another state."}, "notes": ["A learned potential took the relaxation's first steps, and DFT finished it. No distortion of lower symmetry was looked for, except any that an order of spins or orbitals brings, so the crystal may be unstable against one.", "The hull is built from a list of measured and predicted phases of these elements, in the same method. Most of those were relaxed by a learned potential and then loosely by DFT, which in a few left the potential's cell as it was.", "The states at the Fermi level are averaged over about 0.1 eV.", "A label such as Ca1 counts that element's sites, in the structure's order.", "The formation energy is relative to fcc Ca, diamond Ge and N₂ molecules.", "Our list of phases has no other structure of this formula, so none was compared."], "structure": {"cell": {"a": 3.528, "b": 18.858, "c": 4.722}, "sites": [["Ca", "4c", 0, 0.1098, 0.25], ["Ca", "4c", 0, 0.2838, 0.25], ["Ge", "4c", 0, 0.4604, 0.25], ["N", "4c", 0, 0.6941, 0.25]], "relaxed_in": "r²SCAN", "before_relaxation": {"source": "a calculated one from the Alexandria database", "space_group": "Cmcm", "cell": {"a": 3.517, "b": 19.086, "c": 4.8}, "sites": [["Ca", "4c", 0, 0.1108, 0.25], ["Ca", "4c", 0, 0.2837, 0.25], ["Ge", "4c", 0, 0.4625, 0.25], ["N", "4c", 0, 0.6948, 0.25]]}}, "values": {"formation_energy_eV_per_atom": -0.778, "energy_above_hull_meV_per_atom": 116, "cohesive_energy_eV_per_atom": 3.99, "band_gap_eV": 0.0, "states_at_fermi_level_per_eV_per_atom": 0.22, "unenhanced_sommerfeld_coefficient_mJ_per_K2_per_mol_of_atoms": 0.52, "density_g_per_cm3": 3.53, "volume_Å3_per_atom": 19.63, "magnetic_order": "none", "dimensions_of_bonding": 3, "is_polar": false, "nearest_neighbours_Å": {"Ca–N": 2.37, "Ge–Ge": 2.79}, "neighbours": {"Ca1": "2 N at 2.37 Å (96° apart), 6 Ge (4 at 3.23 and 2 at 3.32 Å) and 1 Ca at 3.28 Å", "Ca2": "4 N (2 at 2.40 and 2 at 2.44 Å), 5 Ca (4 at 3.21 and 1 at 3.28 Å) and 1 Ge at 3.33 Å", "Ge": "2 Ge at 2.79 Å (115° apart) and 7 Ca (4 at 3.23, 2 at 3.32 and 1 at 3.33 Å)", "N": "6 Ca (2 at 2.37, 2 at 2.40 and 2 at 2.44 Å) [NCa₆ octahedron, angles 83 to 97°]"}, "lowest_mixture_of_other_formulas": [{"formula": "Ca7Ge3N2", "space_group": "Cmmm", "share_of_atoms": 0.5, "formation_energy_eV_per_atom": -0.856, "structure_is_from": "Alexandria"}, {"formula": "Ca2GeN2", "space_group": "P4_2/mbc", "share_of_atoms": 0.417, "formation_energy_eV_per_atom": -0.97, "structure_is_from": "the Materials Project"}, {"formula": "CaGe", "space_group": "Cmcm", "share_of_atoms": 0.083, "formation_energy_eV_per_atom": -0.757, "structure_is_from": "the Materials Project"}], "energy_above_that_mixture_meV_per_atom": 116}, "notes_on_the_results": {"notes": ["Through its 2 N, Ca1 shares an edge with 1 Ca, and corners with 8 Ca (Ca–N–Ca 96 to 178°). Through its 4 N, Ca2 shares edges with 5 Ca, and corners with 10 Ca (Ca–N–Ca 92 to 178°). That count leaves out Ge.", "No moments survive from a start with parallel spins."]}, "run_times": {"relaxation_and_ground_state": ["The learned potential PET-MAD, first guess at the structure, which DFT may not use (8 atoms): 8 s on 4 vCPUs (Intel Xeon).", "r²SCAN single point, 4 runs (8 atoms): from 9 s (200 k-points, light settings) to 17 s (560 k-points) on 4 vCPUs (Intel Xeon), summing to 55 s.", "r²SCAN relaxation (8 atoms, 336 k-points, 6 steps): 10 s on 16 vCPUs (Intel Xeon).", "r²SCAN single point with band energies (8 atoms, 336 k-points, bands at 266 k-points): 5 s on 16 vCPUs (AMD EPYC).", "Together these used 8.2 vCPU-minutes."]}}